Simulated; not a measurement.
{"formula": "Ba2Au5Sn3", "space_group": "Ibam", "property": "electric field gradients and quadrupole couplings", "method": {"name": "r²SCAN", "program": "dft", "known_error": "These runs use's own PAW data, which differ from the ground state's."}, "notes": ["The gradients are for atoms at rest. Vzz is the tensor's principal value of largest size. A coupling is the size of eQVzz/h, for the isotope's tabulated quadrupole moment Q (Stone, IAEA, INDC(NDS)-0833, 2021). A site's number counts its element's sites in the structure's order.", "Spin–orbit coupling is left out, which can move the gradients at and beside Au and Sn. In our tests it moved some heavy elements' by next to nothing, and Bi's in Bi₂Se₃ by over half."], "caution": "Some of these results are doubtful; see the notes after them.", "values": {"sites": {"Ba": {"Vzz_1e21_V_per_m2": -1.96, "asymmetry": 0.86, "isotope": "137Ba", "quadrupole_coupling_size_MHz": 11.2, "highest_NQR_line_MHz": 6.25}, "Au1": {"Vzz_1e21_V_per_m2": -0.84, "asymmetry": 0.09, "Vzz_axis": "along b", "isotope": "197Au", "quadrupole_coupling_size_MHz": 11.1, "highest_NQR_line_MHz": 5.57}, "Au2": {"Vzz_1e21_V_per_m2": 7.86, "asymmetry": 0.08, "Vzz_axis": "at 80° to its shortest bond (to Sn)", "isotope": "197Au", "quadrupole_coupling_size_MHz": 104, "highest_NQR_line_MHz": 52.0}, "Au3": {"Vzz_1e21_V_per_m2": 13.0, "asymmetry": 0.73, "Vzz_axis": "at 78° to its shortest bond (to Sn)", "isotope": "197Au", "quadrupole_coupling_size_MHz": 172, "highest_NQR_line_MHz": 93.4}, "Sn1": {"Vzz_1e21_V_per_m2": -12.0, "asymmetry": 0.35}, "Sn2": {"Vzz_1e21_V_per_m2": -2.49, "asymmetry": 0.21}}}, "structure": {"cell": {"a": 11.191, "b": 13.341, "c": 6.909}, "sites": [["Ba", "8j", 0.2343, 0.1287, 0], ["Au", "4a", 0, 0, 0.25], ["Au", "8g", 0, 0.2685, 0.25], ["Au", "8j", 0.147, 0.3893, 0], ["Sn", "4b", 0.5, 0, 0.25], ["Sn", "8j", 0.1121, 0.8664, 0]], "relaxed_in": "r²SCAN", "starting_structure": "a calculated one from the Alexandria database"}, "ground_state": {"method": "r²SCAN", "program": "dft", "energy_above_hull_meV_per_atom": 12, "magnetic_order": "none"}, "notes_on_the_results": {"notes": ["At Au1, a coarser mesh of k-points changes the gradient by 11%.", "By Löwdin's projections in the DFT code, Au1's d orbitals hold 9.65 electrons, and dxy + dx²−y² − (dxz + dyz)/2 − dz² is +0.01, with z along the axis of Vzz; Au2's d orbitals hold 9.71 electrons, and dxy + dx²−y² − (dxz + dyz)/2 − dz² is −0.03, with z along the axis of Vzz; Au3's d orbitals hold 9.67 electrons, and dxy + dx²−y² − (dxz + dyz)/2 − dz² is −0.04, with z along the axis of Vzz. These counts move charge from anions to cations, so they compare only between sites with like neighbours, and to about 0.03 electron. A positive imbalance makes Vzz more positive, but uneven p orbitals, which aren't counted, often outweigh it.", "The gradient at Au1, Au2 and Au3 is less sure than the known error says. Those of linear gold(I) were 11 to 38% too small, and those of square-planar gold(III) up to 1.9 mm/s off, most of all where the measured one is near zero.", "At Ba, Sn1 and Sn2, a coarser mesh of k-points may change the gradient by up to a quarter, or by 0.04 × 10²¹ V/m² where it is small.", "Where the asymmetry is near 1, Vzz's sign and axis say little."]}, "run_times": {"this_property": ["r²SCAN single point with electric field gradients (20 atoms, 360 k-points): 81 s on 16 vCPUs (Intel Xeon).", "r²SCAN single point with electric field gradients on a coarser k-mesh as a check (20 atoms, 192 k-points): 3.4 min on 4 vCPUs (Intel Xeon).", "r²SCAN single point (20 atoms, 192 k-points): 32 s on 16 vCPUs (AMD EPYC).", "Together these used 44 vCPU-minutes."]}}